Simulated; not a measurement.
{"formula": "C15H12ClN5O", "space_group": "P2_1", "property": "relaxed structure and formation energy", "method": {"name": "r²SCAN+rVV10", "program": "dft", "known_error": "On molecular and organic crystals with hydrogen in our tests, none with a Hubbard U, it put 14 formation energies 0.1 eV per atom below their measured enthalpies, and made volumes 5% too small, on average. Its competing phases and elements may have used any of our builds. Put on one zero, their energies agreed within 0.13 meV per atom in nine of ten, but about one magnetic run in fifty ended in another state."}, "notes": ["The hull is built from a list of measured and predicted phases of these elements, in the same method. Most of those were relaxed by a learned potential and then loosely by DFT, which in a few left the potential's cell as it was.", "The formation energy leaves out zero-point energy, which matters with so much hydrogen, and in our tests those of compounds rich in N–H bonds lay 0.06 to 0.19 eV per atom below their measured enthalpies.", "The cohesive energy is relative to free atoms, and not to free molecules.", "An organic compound can lie far above the hull and still keep, since its bonds change only over high barriers.", "The groups are judged by their atoms' distances, and leave out bonds to metals.", "A label such as C1 counts that element's sites, in the structure's order.", "The formation energy is relative to graphite, H₂ molecules, O₂ molecules, N₂ molecules and Cl₂ molecules.", "Our list of phases has no other structure of this formula, so none was compared.", "In a crystal of molecules, the gap in r²SCAN+rVV10 was typically 35 to 45% narrower than by G₀W₀ in our tests."], "values": {"formation_energy_eV_per_atom": -0.015, "energy_above_hull_meV_per_atom": 305, "cohesive_energy_eV_per_atom": 5.07, "band_gap_eV": 3.02, "gap_is_direct": false, "least_direct_gap_eV": 3.11, "density_g_per_cm3": 1.53, "volume_Å3_per_atom": 10.03, "magnetic_order": "none", "covalent_groups_of_non_metals_per_formula_unit": {"C15H12ClN5O": 1}, "dimensions_of_bonding": 0, "is_polar": true, "nearest_neighbours_Å": {"H–N": 1.03, "C–H": 1.08, "C–O": 1.23, "C–N": 1.28, "N–N": 1.3, "C–C": 1.38, "C–Cl": 1.74}, "neighbours": {"C1, C3, C4, C7, C11, C12, C13 and C15": "1 H at 1.08 Å and 2 C at 1.38 to 1.41 Å (C–C–C 116 to 122°)", "C2": "1 O at 1.23 Å, 1 N at 1.35 Å (O–C–N 124°) and 1 C at 1.52 Å", "C5": "2 H at 1.09 Å (107° apart), 1 N at 1.43 Å and 1 C at 1.52 Å (N–C–C 111°)", "C6": "3 C (2 at 1.40 and 1 at 1.46 Å)", "C8": "1 H at 1.09 Å, 1 N at 1.28 Å and 1 C at 1.46 Å (N–C–C 119°)", "C9 and C14": "1 N at 1.36 to 1.37 Å and 2 C at 1.39 to 1.41 Å", "C10": "2 C at 1.39 and 1.40 Å (122° apart) and 1 Cl at 1.74 Å", "H1, H2, H3, H4, H5, H6, H7, H8, H9, H11 and H12": "1 C at 1.08 to 1.09 Å", "H10": "1 N at 1.03 Å, facing 1 O at 1.83 Å (N–H···O 153°)", "O": "1 C at 1.23 Å", "N1": "1 N at 1.35 Å and 2 C at 1.36 and 1.43 Å", "N2": "2 N at 1.30 and 1.35 Å (109° apart)", "N3 and N5": "1 C at 1.28 to 1.37 Å and 1 N at 1.30 to 1.36 Å (C–N–N 108 to 117°)", "N4": "1 H at 1.03 Å, 1 C at 1.35 Å and 1 N at 1.36 Å (C–N–N 119°)", "Cl": "1 C at 1.74 Å"}, "lowest_mixture_of_other_formulas": [{"formula": "C", "share_of_atoms": 0.397}, {"formula": "NH4Cl", "space_group": "P-43m", "share_of_atoms": 0.176, "formation_energy_eV_per_atom": -0.706, "structure_is_from": "the Materials Project"}, {"formula": "NH4CH2O2N", "space_group": "Ibam", "share_of_atoms": 0.162, "formation_energy_eV_per_atom": -0.731, "structure_is_from": "the Materials Project"}, {"formula": "C3H6N6", "space_group": "P2_1/c", "share_of_atoms": 0.147, "formation_energy_eV_per_atom": -0.23}, {"formula": "NH3", "space_group": "P2_13", "share_of_atoms": 0.118, "formation_energy_eV_per_atom": -0.365, "structure_is_from": "the Materials Project"}], "energy_above_that_mixture_meV_per_atom": 305}, "structure": {"cell": {"a": 4.598, "b": 11.402, "c": 13.06, "beta": 95.18}, "sites": [["C", "2a", 0.0115, 0, 0.4704], ["C", "2a", 0.0019, 0.8729, 0.8362], ["C", "2a", 0.0301, 0.631, 0.6742], ["C", "2a", 0.0903, 0.0312, 0.3744], ["C", "2a", 0.1371, 0.3188, 0.0735], ["C", "2a", 0.1869, 0.5676, 0.4792], ["C", "2a", 0.2261, 0.7, 0.626], ["C", "2a", 0.2728, 0.5299, 0.3797], ["C", "2a", 0.2744, 0.7843, 0.0648], ["C", "2a", 0.3016, 0.668, 0.5293], ["C", "2a", 0.2741, 0.2866, 0.7829], ["C", "2a", 0.349, 0.8925, 0.1095], ["C", "2a", 0.3501, 0.1797, 0.8273], ["C", "2a", 0.4201, 0.6797, 0.0947], ["C", "2a", 0.4216, 0.391, 0.8144], ["H", "2a", 0.0254, 0.1542, 0.2494], ["H", "2a", 0.0982, 0.9213, 0.5083], ["H", "2a", 0.0945, 0.2913, 0.7232], ["H", "2a", 0.2229, 0.3894, 0.0282], ["H", "2a", 0.2428, 0.977, 0.3368], ["H", "2a", 0.238, 0.9731, 0.0851], ["H", "2a", 0.2355, 0.0996, 0.8043], ["H", "2a", 0.3208, 0.263, 0.1003], ["H", "2a", 0.3163, 0.7788, 0.6627], ["H", "2a", 0.4072, 0.4278, 0.2218], ["H", "2a", 0.3498, 0.4728, 0.7783], ["H", "2a", 0.493, 0.5501, 0.3594], ["O", "2a", 0.2656, 0.8675, 0.8291], ["N", "2a", 0.0708, 0.7499, 0.9889], ["N", "2a", 0.0922, 0.6334, 0.9721], ["N", "2a", 0.0894, 0.4708, 0.3203], ["N", "2a", 0.189, 0.4267, 0.2333], ["N", "2a", 0.2987, 0.5902, 0.0351], ["Cl", "2a", 0.4637, 0.2586, 0.5317]], "relaxed_in": "r²SCAN+rVV10", "before_relaxation": {"source": "a measured one from the Crystallography Open Database", "space_group": "P2_1", "cell": {"a": 4.678, "b": 11.726, "c": 13.328, "beta": 94.22}, "sites": [["C", "2a", 0.0033, 0, 0.4668], ["C", "2a", 0.0114, 0.8833, 0.8316], ["C", "2a", 0.0391, 0.6298, 0.6715], ["C", "2a", 0.0781, 0.0316, 0.3717], ["C", "2a", 0.1297, 0.3363, 0.0782], ["C", "2a", 0.1839, 0.5656, 0.4815], ["C", "2a", 0.2219, 0.6963, 0.6219], ["C", "2a", 0.2636, 0.5282, 0.3822], ["C", "2a", 0.2687, 0.7967, 0.0583], ["C", "2a", 0.2939, 0.6647, 0.5275], ["C", "2a", 0.3028, 0.2941, 0.7917], ["C", "2a", 0.3491, 0.901, 0.1011], ["C", "2a", 0.3809, 0.1912, 0.8339], ["C", "2a", 0.3965, 0.6943, 0.0881], ["C", "2a", 0.4329, 0.3965, 0.8241], ["H", "2a", 0.0076, 0.1509, 0.2645], ["H", "2a", 0.0802, 0.9339, 0.4962], ["H", "2a", 0.1586, 0.2961, 0.7398], ["H", "2a", 0.1955, 0.3989, 0.0383], ["H", "2a", 0.2047, 0.9873, 0.3377], ["H", "2a", 0.2614, 0.9691, 0.0805], ["H", "2a", 0.2931, 0.1234, 0.8126], ["H", "2a", 0.295, 0.2908, 0.1011], ["H", "2a", 0.2975, 0.7625, 0.6516], ["H", "2a", 0.3555, 0.4377, 0.2257], ["H", "2a", 0.3692, 0.4642, 0.7937], ["H", "2a", 0.4451, 0.5434, 0.3612], ["O", "2a", 0.2682, 0.878, 0.8228], ["N", "2a", 0.0691, 0.7672, 0.9828], ["N", "2a", 0.0753, 0.6526, 0.9675], ["N", "2a", 0.0786, 0.4744, 0.3252], ["N", "2a", 0.1772, 0.4325, 0.2368], ["N", "2a", 0.2703, 0.6078, 0.0307], ["Cl", "2a", 0.4776, 0.2507, 0.5358]]}}, "measured": ["Measured at 295 K: a = 4.678 Å, b = 11.726 Å, c = 13.328 Å and β = 94.22° (He and Shi, Acta Crystallographica E, 2011; COD 2228686). The relaxed volume is 6.5% smaller. In the measured cell, the relaxed fractional coordinates put every atom but H within 0.20 Å of its measured place, and every H within 0.36 Å. A measured place of H is often rough, above all where it was found with X-rays, which hardly see H and put it too near the atom that it is bonded to."], "notes_on_the_results": {"notes": ["DFT reaches this structure both by itself and after a learned potential has taken the relaxation's first steps. No distortion of lower symmetry was looked for, except any that an order of spins or orbitals brings, so the crystal may be unstable against one.", "Its volume ends 6% smaller than in the measured structure from which it began. The calculation leaves out thermal and zero-point expansion.", "The strongest bonds, judged by their lengths, form separate C₁₅H₁₂ON₅Cl groups, and the shortest contact between those is H–O at 1.83 Å. Between atoms other than H it is O–N at 2.79 Å.", "No moments survive from a start with parallel spins.", "The band gap is indirect, from the zone-boundary point k = (0.5, 0, −0.5) to the zone-boundary point k = (0, 0, 0.5). The least direct gap lies at the zone-boundary point k = (0, 0, 0.5). Here k is in the reciprocal axes of the conventional cell."]}, "run_times": {"relaxation_and_ground_state": ["The learned potential PET-MAD, first guess at the structure, which DFT may not use (68 atoms): 58 s on 4 vCPUs (AMD EPYC).", "r²SCAN+rVV10 single point, 2 runs (68 atoms, 12 k-points, spin-polarised): 21 to 22 s each on 16 vCPUs (AMD EPYC).", "r²SCAN+rVV10 relaxation, 3 runs (68 atoms): from 33 s (56 k-points, 2 steps) to 76 s (12 k-points, 15 steps) on 16 vCPUs (AMD EPYC), summing to 2.5 min.", "r²SCAN+rVV10 single point with band energies, 2 runs (68 atoms, 20 k-points): 23 s (bands at 23 k-points) and 28 s (bands at 66 k-points) on 16 vCPUs.", "Together these used 69 vCPU-minutes."]}}